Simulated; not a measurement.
{"formula": "PdPt6Sb", "space_group": "P4/mmm", "property": "Bader charges", "method": {"name": "r²SCAN, with Bader's analysis of the density", "program": "our DFT code", "known_error": "In our tests on over 100 crystals, our DFT code's and VASP's mean charges of an element differed by 0.01 e in the median, and by about 0.3 e at most, in perchlorates, where our DFT code's match a calculation with all the electrons."}, "notes": ["Sites are numbered by element in the order of the structure's list, and are given only where an element's atoms differ by 0.05 e or more.", "A Bader charge is not an oxidation state: in a salt it's usually smaller, and in an alloy it also counts how the atoms share the space.", "Our own script averages the atoms' charges, and gives any maximum of the density on a bond between two like atoms of a non-metal or metalloid to those atoms.", "Electrons between the atoms, as in an electride, count as an atom's unless the density has a maximum there.", "The values leave out spin–orbit coupling."], "structure": {"cell": {"a": 4.003, "c": 7.903}, "sites": [["Pd", "1a", 0, 0, 0], ["Pt", "1c", 0.5, 0.5, 0], ["Pt", "1d", 0.5, 0.5, 0.5], ["Pt", "4i", 0, 0.5, 0.2472], ["Sb", "1b", 0, 0, 0.5]], "relaxed_in": "r²SCAN", "starting_structure": "a calculated one from the Alexandria database"}, "values": {"mean_charges_e": {"Pd": 0.16, "Pt": -0.21, "Sb": 1.1}, "charges_of_unlike_sites_e": {"Pt1": -0.08, "Pt2": -0.34, "Pt3": -0.21}, "mean_basin_volumes_Å3": {"Pd": 13.9, "Pt": 16.4, "Sb": 14.5}}, "ground_state": {"method": "r²SCAN", "program": "our DFT code", "energy_above_hull_meV_per_atom": 68, "magnetic_order": "none"}, "run_times": {"this_property": ["Our DFT code, r²SCAN single point with Bader charges (8 atoms, 810 k-points): 13 s on 4 vCPUs (AMD EPYC)."]}}